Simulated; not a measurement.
{"formula": "ZnSe", "space_group": "F-43m", "property": "the elastic constants, and the bulk, shear and Young's moduli, in a hybrid", "method": {"name": "small strains in a hybrid, starting from the crystal as relaxed in r²SCAN0", "program": "dft", "run_in": "r²SCAN0", "as_run": ["The DFT code strained the relaxed crystal in r²SCAN0. Its stresses are corrected for a coarse k-mesh by runs of r²SCAN."], "in_general": "The crystal is strained slightly along each independent direction, in the hybrid that relaxed it and its own magnetic order. Each cell's atoms are relaxed on a coarse k-mesh, and r²SCAN's change of stress on a fine one corrects for that, except in a magnetic or correlated insulator, or where a strain nearly closes r²SCAN's gap. The moduli are Hill's means at 0 K. The DFT code relaxes the crystal and each strained cell's atoms, and gives the stresses. Our own scripts combine them and fit the constants."}, "notes": ["The DFT code strained the relaxed crystal in r²SCAN0. Its stresses are corrected for a coarse k-mesh by runs of r²SCAN."], "values": {"bulk_modulus_in_GPa": 67, "shear_modulus_in_GPa": 31, "Young's_modulus_in_GPa": 80}, "structure": {"cell": {"a": 5.664}, "sites": [["Zn", "4a", 0, 0, 0], ["Se", "4c", 0.25, 0.25, 0.25]], "relaxed_in": "r²SCAN0", "starting_structure": "a measured one from the Crystallography Open Database"}, "notes_on_the_results": {"notes": ["Elastic constants in GPa (atoms relaxed under strains of about 1%): C₁₁ = 93.0, C₁₂ = 54.5, C₄₄ = 42.4.", "A polycrystal, by Hill's mean: bulk modulus 67.3 GPa, shear modulus 30.9 GPa, Young's modulus 80.4 GPa, Poisson's ratio 0.30.", "Held at the hybrid's lattice and not its own, and with its atoms relaxed, r²SCAN gives a bulk modulus of 65.5 GPa and a shear modulus of 30.1 GPa."]}, "run_times": {"this_calculation": ["r²SCAN relaxation in a fixed cell for the elastic constants, 3 runs (2 atoms, 7×7×7 k-mesh): from 2 s (1 step) to 10 s (3 steps) on 4 vCPUs (AMD EPYC), summing to 21 s.", "r²SCAN0 relaxation in a fixed cell for the elastic constants, 2 runs (2 atoms, 5×5×5 k-mesh, 1 step): 18 s each on 16 vCPUs (AMD EPYC).", "r²SCAN single point for the elastic constants, 4 runs (2 atoms): from 2 s to 4 s (both of those: 7×7×7 k-mesh) on 4 vCPUs, summing to 12 s.", "Together these used 12 vCPU-minutes."]}}